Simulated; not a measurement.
{"formula": "Mg2NiO3", "space_group": "Immm", "property": "effective masses", "method": {"name": "r²SCAN+U without spin–orbit coupling or phonons, as the bare bands' conductivity masses, averaged over each edge's carriers at 300 K", "program": "The DFT code and BoltzTraP2 26.3.1", "known_error": "We have no test on magnets or on bands as narrow as its electrons', whose masses depend strongly on the functional and the U, and whose real carriers often hop as small polarons."}, "notes": ["A carrier's mass is the harmonic mean over directions.", "The distance to the next band is the least at one k-point, among the states within 0.1 eV of the edge.", "The masses are averaged over magnetic domains.", "The moments are held in their order, which a real crystal may have lost at 300 K. Another order, even of nearly the same energy, can halve or double a heavy mass.", "These masses can depend strongly on the U, and with the same U two codes differed by a quarter in one of our tests. Real carriers in such a crystal may hop as small polarons, which are left out.", "The remaining notes are on the crystal's structure and ground state.", "In our tests on oxides of divalent Mn or Ni, the gap in r²SCAN with a U was mostly too narrow, by up to 1.8 eV.", "r²SCAN+U can choose the wrong magnetic order, or give one to a crystal that really has none."], "values": {"electron_mass_mₑ": 6.0, "electron_masses_by_direction_mₑ": {"along a": 3.7, "along b": 7.7, "along c": 10}, "electron_density_of_states_mass_mₑ": 7.7, "effective_density_of_conduction_states_at_300_K_per_cm3": 5.4e+20, "distance_to_the_next_conduction_band_of_its_spin_eV": 0.03, "hole_mass_mₑ": 1.9, "hole_masses_by_direction_mₑ": {"along a": 0.84, "along c": 3.6, "along b": 12}, "hole_density_of_states_mass_mₑ": 3.8, "effective_density_of_valence_states_at_300_K_per_cm3": 1.9e+20, "distance_to_the_next_valence_band_of_its_spin_eV": 0.08}, "structure": {"cell": {"a": 2.972, "b": 4.201, "c": 8.881}, "sites": [["Mg", "4i", 0, 0, 0.3348], ["Ni", "2a", 0, 0, 0], ["O", "2d", 0.5, 0, 0.5], ["O", "4j", 0.5, 0, 0.1683]], "relaxed_in": "r²SCAN+U (U = 2.4 eV on Ni)", "starting_structure": "a calculated one from the Open Quantum Materials Database"}, "ground_state": {"method": "r²SCAN+U", "program": "dft", "energy_above_hull_meV_per_atom": 3, "magnetic_order": "antiferromagnetic"}, "notes_on_the_results": {"notes": ["The magnetic cell is twice as large as the crystal's primitive cell. That folds the bands, so the next band can be the same one, brought from another wavevector."]}, "run_times": {"this_property": ["r²SCAN+U single point with band energies, 6 runs (12 atoms, 400 k-points, spin-polarised): from 12 s (bands at 148 k-points) to 46 s (bands at 320 k-points) on 16 vCPUs (AMD EPYC), summing to 2.1 min.", "BoltzTraP2, band interpolation and Boltzmann transport (12 atoms, 8 bands, 658 irreducible k-points): 12 s on 4 vCPUs (Intel Xeon).", "Together these used 35 vCPU-minutes."]}}